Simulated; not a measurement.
{"formula": "MgZnS2", "space_group": "R3m", "property": "dielectric response", "method": {"name": "r²SCAN perturbation theory, at 0 K", "program": "dft", "known_error": "In our tests against measurements, in r²SCAN, electronic permittivities of main-group and closed-shell compounds were typically 4% too high (65 crystals), and static ones under 20 were 4% off (85, mostly measured at room temperature)."}, "notes": ["The indices and the reflectance, at normal incidence, hold well below the gap and above the vibrations, and the polarisability is by Clausius and Mossotti's relation. A single permittivity is a mean over directions, and the single index and the reflectance follow from the mean electronic permittivity. The principal indices are listed lowest first, and the birefringence is their spread.", "Tensors have x along a and y in the plane of a and b, and a Born tensor is that of the atom at its site's listed position, with a row for each direction of the field. An element's sites are numbered in the structure's order.", "The listed frequencies are harmonic, at Γ and transverse, with each degenerate set given once. Stability away from Γ wasn't calculated.", "The static permittivity is for a cell that keeps its shape, so it leaves out any part from a piezoelectric strain.", "The remaining notes are on the crystal's structure and ground state.", "The gap in r²SCAN is typically 20 to 30% too narrow, by our tests."], "caution": "Some of these results are doubtful; see the notes after them.", "values": {"static_permittivity": 7.51, "electronic_permittivity": 4.56, "ionic_permittivity": 2.95, "refractive_index": 2.13, "principal_refractive_indices": [2.112, 2.146, 2.146], "birefringence": 0.034, "reflectance_below_the_gap": 0.131, "electronic_polarisability_Å3_per_formula_unit": 10.9, "static_permittivity_tensor": [[7.67, 0, 0], [0, 7.67, 0], [0, 0, 7.18]], "electronic_permittivity_tensor": [[4.61, 0, 0], [0, 4.61, 0], [0, 0, 4.46]], "born_charges_e": [{"site": "Mg", "mean": 1.92, "tensor": [[1.84, 0, 0], [0, 1.84, 0], [0, 0, 2.08]]}, {"site": "Zn", "mean": 1.99, "tensor": [[2.09, 0, 0], [0, 2.09, 0], [0, 0, 1.79]]}, {"site": "S1", "mean": -1.88, "tensor": [[-1.79, 0, 0], [0, -1.79, 0], [0, 0, -2.08]]}, {"site": "S2", "mean": -2.02, "tensor": [[-2.14, 0, 0], [0, -2.14, 0], [0, 0, -1.8]]}], "infrared_active_frequencies_cm-1": [78, 229, 250, 316, 346, 364], "permittivity_that_each_adds": [0.03, 0.21, 1.33, 0.24, 0.46, 0.68], "other_optical_frequencies_cm-1": [], "highest_polar_longitudinal_frequency_cm-1": 415}, "structure": {"cell": {"a": 3.904, "c": 19.182}, "sites": [["Mg", "3a", 0, 0, 0], ["Zn", "3a", 0, 0, 0.4997], ["S", "3a", 0, 0, 0.378], ["S", "3a", 0, 0, 0.8721]], "relaxed_in": "r²SCAN", "starting_structure": "a calculated one from the Alexandria database"}, "ground_state": {"method": "r²SCAN", "program": "dft", "energy_above_hull_meV_per_atom": 34, "magnetic_order": "none"}, "notes_on_the_results": {"notes": ["The k-mesh may be coarse for the vibrations. It wasn't refined further, since a small error in their forces would change the static permittivity by under 4%.", "Of the 2.95 that the ions add to the mean permittivity, 1.33 comes from the vibration at 250 cm⁻¹ (kinetic energy 72% S and 28% Zn), 0.68 from that at 364 cm⁻¹ (56% Mg and 44% S) and 0.46 from that at 346 cm⁻¹ (64% Mg and 36% S). The lowest vibration that adds 0.1 or more is at 229 cm⁻¹ (53% Zn, 32% S and 14% Mg), and adds 0.21. The polar vibrations' mean frequency, weighted by what each adds and taken over inverse squares, is 282 cm⁻¹. That leaves out those under 229 cm⁻¹, which together add only 0.03.", "The lowest optical vibration's kinetic energy is 42% S, 29% Zn and 28% Mg, and the highest one's 56% Mg and 44% S."]}, "run_times": {"this_property": ["r²SCAN DFPT Γ-point phonons, permittivity and Born charges with their ground state (4 atoms, 108 k-points, 256-point k-mesh for the density and further k-points of its own for the field's response): 33 s on 4 vCPUs (Intel Xeon)."]}}